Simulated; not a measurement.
{"formula": "TiCuIn2", "space_group": "P4/mmm", "property": "Bader charges", "method": {"name": "r²SCAN, with Bader's analysis of the density", "program": "our DFT code", "known_error": "In our tests on over 100 crystals, our DFT code's and VASP's mean charges of an element differed by 0.01 e in the median, and by about 0.3 e at most, in perchlorates, where our DFT code's match a calculation with all the electrons."}, "notes": ["A Bader charge is not an oxidation state: in a salt it's usually smaller, and in an alloy it also counts how the atoms share the space.", "Our own script averages the atoms' charges, and gives any maximum of the density on a bond between two like atoms of a non-metal or metalloid to those atoms.", "Electrons between the atoms, as in an electride, count as an atom's unless the density has a maximum there."], "caution": "The crystal's structure or ground state is in some doubt; see the notes after the results.", "values": {"mean_charges_e": {"Ti": 1.14, "Cu": -0.46, "In": -0.34}, "mean_basin_volumes_Å3": {"Ti": 12.2, "Cu": 16.5, "In": 21.2}}, "structure": {"cell": {"a": 4.232, "c": 3.973}, "sites": [["Ti", "1a", 0, 0, 0], ["Cu", "1c", 0.5, 0.5, 0], ["In", "2e", 0, 0.5, 0.5]], "relaxed_in": "r²SCAN", "starting_structure": "a calculated one from the Alexandria database"}, "ground_state": {"method": "r²SCAN", "program": "our DFT code", "energy_above_hull_meV_per_atom": 59, "magnetic_order": "antiferromagnetic", "kind_of_order_is_decided_in_this_method": false}, "notes_on_the_results": {"notes": ["The remaining notes are on the crystal's structure and ground state.", "The magnetic order is undecided, since the lowest states are too close to rank with confidence. Only some starts reach its moments, and DFT often gives such a metal moments that the real one lacks, so this one's may not be real."]}, "run_times": {"this_property": ["Our DFT code, r²SCAN single point with Bader charges (8 atoms, 1,408 k-points, spin-polarised): 41 s on 16 vCPUs (AMD EPYC)."]}}